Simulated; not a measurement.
{"formula": "Ra2GdAmO6", "space_group": "Fm-3m", "property": "altermagnetism and spin splitting", "method": {"name": "r²SCAN", "program": "dft", "known_error": "Its classing of a given order agreed with a second analysis for all 137 antiferromagnets in our tests, so it is as sure as the calculated order and structure."}, "notes": ["These values belong to the calculated collinear order, which may well not be the real one, and another order would have others.", "The values leave out spin–orbit coupling.", "The remaining notes are on the crystal's structure and ground state.", "Nearly all the compounds of Am and Ra from which the hull is built are copies of like elements' compounds, so a missing competing phase is likelier than usual.", "A partly filled 5f shell has several states in r²SCAN, and a calculation can end in one that is up to 0.1 eV per atom above the lowest, with another gap and another ranking of the magnetic orders. In our tests against measurement, r²SCAN bound trivalent americium too weakly, by about 0.8 eV for each Am atom, and tetravalent by 0.4. So it can make americium divalent where it really isn't.", "The moments on americium are the spins alone, without the orbital moment, which opposes the spin and is usually as large or larger. The real moments on americium, and their order, may be quite different, or they may vanish.", "r²SCAN puts the filled 5f levels of americium too high and the empty ones too low, so the real gap may be much wider than r²SCAN's, as it was by 1.5 to 2 eV in our tests of three dioxides.", "With spin–orbit coupling a gap in r²SCAN is usually too narrow, so it needn't be nearer the real one than the gap without.", "r²SCAN can choose the wrong magnetic order, or give one to a crystal that really has none."], "structure": {"cell": {"a": 8.803}, "sites": [["Ra", "8c", 0.25, 0.25, 0.25], ["Gd", "4a", 0, 0, 0], ["Am", "4b", 0.5, 0.5, 0.5], ["O", "24e", 0.2579, 0, 0]], "relaxed_in": "r²SCAN", "starting_structure": "a guess, made by putting other elements into another crystal's structure, with its cell estimated from like compounds, by learned potentials and a fit to DFT's volumes"}, "values": {"is_altermagnet": false, "largest_spin_moment_within_a_sphere_μB": 6.83}, "ground_state": {"method": "r²SCAN", "program": "dft", "energy_above_hull_meV_per_atom": 0, "magnetic_order": "antiferromagnetic"}, "notes_on_the_results": {"notes": ["In the calculated order, Am spins are opposed in half of the Am–Am pairs at 6.22 Å and in all at 8.80 Å. In the calculated order, Gd spins are opposed in half of the Gd–Gd pairs at 6.22 Å and in all at 8.80 Å. The real crystal's pattern can be another.", "It isn't an altermagnet, since a translation takes one spin's atoms to the other's, which makes the two spins' bands the same at every k-point. None of the orders that were searched is one."]}}